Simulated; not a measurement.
{"formula": "Mg2CdSeS2", "space_group": "Cmc2_1", "property": "point defect", "of": {"defect": "N on S's site"}, "method": {"name": "HSE06 supercell at one k-point, with the atoms held where r²SCAN+rVV10 left them after a search in PBEsol, and corrected for its size", "program": "VASP 6.6.1, with our DFT code for the band gap and the permittivities, and pydefect 0.10.1 for the correction", "known_error": "Only two deep acceptors' levels were checked, which were 0.06 and 0.13 eV deeper than measured."}, "notes": ["Charges from +3 to −1 were calculated, in a supercell of 48 atoms whose images lie 9.7 Å apart. There, at one mean-value k-point, away from Γ, VASP relaxed 20 defect structures with PBEsol, and then, with r²SCAN+rVV10, the best at each charge that the defect held. A relaxation stops, often at its first step in the second functional, once it is predicted to gain under 4 meV more in the first or 8 meV in the second, and that gain is counted. One that runs out of steps may have up to 50 meV left. The size correction (after Kumagai and Oba) uses a static permittivity of 7.0 to 7.7 by axis.", "Only the nearest neighbours are listed, so longer bonds may be left out.", "The remaining notes are on the crystal's structure and ground state.", "The gap in r²SCAN+rVV10 is typically 20 to 30% too narrow, by our tests."], "caution": "Some of these results are doubtful; see the notes after them.", "structure": {"cell": {"a": 12.379, "b": 7.112, "c": 6.644}, "sites": [["Mg", "8b", 0.1739, 0.1601, 0], ["Cd", "4a", 0, 0.3201, 0.4829], ["Se", "4a", 0, 0.3205, 0.8823], ["S", "8b", 0.1735, 0.1604, 0.3684]], "relaxed_in": "r²SCAN+rVV10", "starting_structure": "a calculated one from the Alexandria database"}, "values": {"host_band_gap_eV": 3.44, "stable_charges": null, "transition_levels": [{"charges": "+2/0", "above_valence_band_eV": null, "below_conduction_band_eV": null}, {"charges": "0/-1", "above_valence_band_eV": 0.84, "below_conduction_band_eV": 2.6}]}, "ground_state": {"method": "r²SCAN+rVV10", "program": "our DFT code", "energy_above_hull_meV_per_atom": 59, "magnetic_order": "none"}, "notes_on_the_results": {"notes": ["VASP then ran HSE06 on five of the defect's structures and on the perfect cell, with the atoms held. Those are the states that were stable in r²SCAN or might become so, and the hybrid hasn't tested any other charge. The valence-band top is the perfect cell's highest level, moved by r²SCAN's step from its k-point to the true top, and the gap of 3.4 eV is HSE06's by our DFT code.", "The study in r²SCAN has these doubts. The closed shell at a charge of +1 came out unstable beside a stable open one, from whose structure it wasn't started. So a lower form or spin of it may have been missed, and its energy and levels aren't settled. The hybrid ran only on its structures, so a level beside a charge of +1 isn't settled here either.", "As the Fermi level rises through the gap, the defect's charge seems to go from +2 to 0, then −1. (+2/0) isn't settled, and came out 0.44 eV above the valence-band top and 3.00 eV below the conduction-band bottom. It takes more than one electron at once (negative U), and there the charge +1 lies 0.68 eV higher. (0/−1) lies 0.84 eV above the valence-band top and 2.60 eV below the conduction-band bottom.", "Counting from the valence-band top, the study from r²SCAN+rVV10's energies, in the same gap, has (+2/0) at 0.19 eV; (0/−1) at 0.87 eV. Not all of that study's levels are settled.", "At a charge of −1, it has 3 Mg at 2.01 Å and 1 Cd at 2.19 Å, where S had 3 Mg at 2.44 Å and 1 Cd at 2.55 Å. At a charge of 0, with one unpaired electron and 77% of the atoms' spin on one N, it has 3 Mg at 2.11 Å and 1 Cd at 2.27 Å, where S had 3 Mg at 2.44 Å and 1 Cd at 2.55 Å. At a charge of +2, with one unpaired electron and 81% of the atoms' spin on one N, it has 1 S at 1.72 Å and 2 Mg at 2.06 to 2.10 Å, where S had 3 Mg at 2.44 Å and 1 Cd at 2.55 Å (of which 1 Mg is now 4.13 Å away and 1 Cd is now 4.15 Å away), and lies 1.5 Å off the site, and one Mg atom has moved 1.0 Å off its site.", "At a charge of +3 at least one starting structure didn't settle, or rearranged the whole cell, and is left out.", "HSE06 often makes so wide a gap too narrow, by a few tenths of an eV or, in the widest, by over 2 eV, so levels may lie further from one edge or both than is given, and one just inside the true gap may be missed."]}, "run_times": {"this_property": ["Our DFT code, r²SCAN single point, 2 runs (12 atoms): 8 s (36 k-points) and 43 s (128 k-points) on 4 vCPUs.", "Our DFT code, r²SCAN single point with band energies, 3 runs (12 atoms): from 18 s (36 k-points, bands at 4 k-points) to 36 s (36 k-points, bands at 63 k-points) on 4 vCPUs (Intel Xeon), summing to 77 s.", "Our DFT code, HSE06 single point with band energies (12 atoms, 36 k-points, bands at 1 k-point): 70 s on 16 vCPUs (Intel Xeon).", "Our DFT code, r²SCAN DFPT Γ-point phonons, permittivity and Born charges with their ground state (12 atoms, 72 k-points, further k-points of its own for the field's response): 35 s on 16 vCPUs (AMD EPYC).", "pydefect, finite-size charge corrections, 26 runs: 2 to 4 s each on 4 vCPUs, summing to 63 s.", "Its runs, timed or not, include those on the perfect crystal, and the semilocal search for the defect's structures."]}}